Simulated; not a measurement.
{"formula": "PbFe3(PO4)(SO4)(OH)6", "space_group": "R3m", "property": "phonon spectrum", "method": {"name": "harmonic phonons by finite displacements in r²SCAN+U", "program": "The DFT code for the forces and phonopy 4.13 for the interpolation, with our own scripts for the force constants and sums", "known_error": "In our tests of r²SCAN on magnetic insulators, mostly with a U, the highest optical frequency at Γ, without any longitudinal shift, was typically 1% from the measured one and at worst 35% (17 crystals), and the entropy, which lacks the spins' part, up to 22% too low (4)."}, "notes": ["The force constants are from frozen waves at 8 distinct wavevectors, on a superlattice that is at least 14 Å across.", "Its magnetic state has less symmetry than its space group, as has any distortion that comes with it, which can split modes, and where it makes two kinds of one named point, the softer is listed.", "The LO–TO splitting is from Born charges and ε∞ found by perturbation theory with PBEsol+U, on the crystal as relaxed in PBEsol+U, with a U of 3.5 eV on Fe, so the longitudinal modes and the highest frequency are less sure than the rest.", "The optical frequencies at Γ are without the shift of the longitudinal modes.", "The sums over the modes are given whether or not the crystal survives to each temperature, and leave out anharmonicity, thermal expansion and the spins' part.", "An instability between the calculated wavevectors could be missed, as could a weak one to a uniform strain.", "The Debye temperature is that of a Debye spectrum with the same mean frequency, and can lie far from the usual one, which rests on the sound waves.", "The dispersion's lines are in the reciprocal axes of the conventional cell, and run from Γ up to the wave that doubles the primitive cell. A point with * is interpolated, which is least sure for the lowest branches, and can make a real mode imaginary. At ζ = 0 the longitudinal modes have their shift for that direction. The moments make some equivalent directions unlike. Each line is only one of those, and its indices don't say which.", "Wavevectors q are in the reciprocal axes of the conventional cell.", "The vibrations are calculated without spin–orbit coupling, which can shift them with such heavy atoms.", "The remaining notes are on the crystal's structure and ground state.", "In our tests on oxides, the gap in r²SCAN with a U missed measured ones by 0.5 eV on average, and was about as often too wide as too narrow.", "r²SCAN+U can choose the wrong magnetic order, or give one to a crystal that really has none."], "caution": "The crystal's structure or ground state is in some doubt; see the notes after the results.", "values": {"has_imaginary_modes": false, "highest_frequency_cm-1": 3554, "optical_frequencies_at_gamma_cm-1": [30, 33, 54, 107, 135, 143, 145, 155, 156, 159, 161, 187, 204, 208, 218, 219, 221, 228, 232, 233, 235, 238, 272, 273, 307, 317, 355, 356, 357, 414, 416, 429, 431, 440, 441, 452, 457, 458, 492, 494, 502, 544, 548, 556, 590, 594, 606, 607, 615, 701, 713, 732, 850, 866, 922, 961, 967, 972, 995, 995, 1048, 1053, 1057, 1059, 1064, 1080, 1110, 1118, 1131, 3233, 3245, 3325, 3486, 3498, 3543], "highest_longitudinal_frequency_at_gamma_cm-1": 3552, "frequencies_at_zone_boundary_cm-1": {"q = (1/2, 0, 1/2)": [19, 35, 60, 73, 96, 98, 108, 125, 141, 150, 157, 159, 162, 164, 174, 201, 204, 211, 217, 220, 229, 233, 243, 253, 256, 274, 280, 288, 312, 345, 369, 382, 407, 419, 422, 424, 440, 446, 455, 456, 462, 482, 493, 522, 550, 558, 572, 591, 592, 608, 609, 615, 704, 721, 731, 861, 866, 913, 959, 968, 995, 1005, 1012, 1039, 1050, 1054, 1073, 1082, 1092, 1106, 1111, 1143, 3237, 3259, 3326, 3486, 3506, 3546], "q = (0, 1/2, 1)": [27, 38, 73, 74, 93, 101, 126, 136, 142, 150, 153, 161, 162, 166, 168, 196, 200, 208, 216, 226, 231, 240, 241, 248, 262, 271, 272, 289, 320, 343, 361, 374, 409, 415, 420, 421, 437, 442, 447, 461, 464, 475, 499, 530, 547, 561, 575, 588, 590, 606, 606, 616, 712, 716, 738, 852, 878, 912, 964, 967, 987, 999, 1009, 1043, 1046, 1052, 1081, 1083, 1097, 1097, 1107, 1148, 3234, 3258, 3329, 3491, 3499, 3547], "q = (0, 0, 3/2)": [39, 40, 78, 81, 82, 91, 122, 133, 134, 136, 136, 158, 160, 163, 179, 206, 206, 210, 213, 223, 224, 232, 256, 259, 260, 272, 273, 279, 322, 346, 347, 372, 418, 419, 427, 428, 443, 444, 455, 456, 464, 491, 495, 503, 548, 552, 565, 581, 584, 609, 610, 620, 706, 718, 763, 850, 865, 925, 966, 972, 977, 995, 996, 1048, 1053, 1058, 1063, 1063, 1090, 1107, 1115, 1175, 3233, 3245, 3343, 3486, 3499, 3554]}, "dispersion_cm-1": {"(ζ, 0, 0)": {"ζ = 0": [0, 0, 0, 30, 50, 54, 107, 135, 144, 145, 155, 156, 160, 167, 187, 207, 210, 218, 219, 221, 227, 232, 235, 238, 256, 272, 287, 307, 317, 355, 356, 357, 414, 416, 429, 431, 440, 442, 453, 457, 469, 494, 500, 528, 544, 555, 557, 590, 601, 607, 608, 615, 702, 714, 732, 852, 866, 922, 962, 969, 995, 995, 1001, 1050, 1056, 1059, 1064, 1080, 1089, 1114, 1119, 1131, 3237, 3261, 3325, 3486, 3510, 3543], "ζ = 3/4*": [31, 40, 74, 77, 88, 97, 112, 127, 142, 148, 150, 155, 159, 166, 174, 205, 208, 210, 214, 222, 226, 233, 245, 256, 262, 273, 274, 282, 319, 351, 363, 366, 415, 418, 423, 424, 442, 445, 457, 457, 460, 491, 494, 508, 550, 556, 568, 585, 591, 607, 609, 619, 705, 720, 747, 855, 866, 919, 962, 969, 986, 997, 1004, 1042, 1054, 1058, 1067, 1073, 1093, 1108, 1112, 1159, 3236, 3251, 3335, 3486, 3501, 3550], "ζ = 3/2": [29, 37, 73, 74, 92, 102, 126, 136, 142, 150, 154, 162, 163, 164, 168, 196, 202, 210, 214, 221, 232, 239, 245, 248, 261, 269, 271, 291, 319, 342, 362, 375, 408, 415, 421, 421, 437, 439, 447, 462, 465, 484, 493, 524, 548, 560, 579, 586, 592, 605, 607, 616, 704, 724, 738, 861, 867, 913, 960, 967, 988, 1002, 1012, 1034, 1052, 1053, 1076, 1083, 1092, 1105, 1108, 1147, 3237, 3253, 3330, 3486, 3506, 3545]}, "(ζ, ζ, 0)": {"ζ = 0": [0, 0, 0, 31, 49, 54, 107, 135, 144, 145, 155, 156, 161, 167, 187, 207, 210, 218, 219, 221, 228, 232, 235, 238, 255, 272, 287, 307, 317, 355, 356, 357, 414, 416, 430, 431, 440, 442, 453, 458, 468, 493, 502, 527, 544, 554, 557, 590, 601, 606, 608, 615, 701, 714, 732, 851, 866, 922, 962, 970, 994, 995, 1001, 1051, 1057, 1058, 1064, 1080, 1088, 1115, 1118, 1131, 3243, 3255, 3325, 3488, 3509, 3543], "ζ = 1/3*": [26, 40, 64, 92, 97, 101, 114, 119, 140, 147, 152, 161, 162, 169, 174, 189, 208, 211, 217, 226, 231, 233, 242, 248, 264, 268, 274, 292, 318, 340, 357, 395, 407, 413, 422, 424, 436, 446, 449, 456, 463, 478, 491, 535, 543, 565, 572, 585, 593, 607, 609, 615, 708, 718, 734, 856, 874, 910, 963, 969, 991, 998, 1014, 1039, 1048, 1054, 1076, 1087, 1093, 1099, 1109, 1143, 3238, 3257, 3327, 3489, 3502, 3545], "ζ = 1/2": [27, 38, 73, 74, 93, 101, 126, 136, 142, 150, 153, 161, 162, 166, 168, 196, 200, 208, 216, 226, 231, 240, 241, 248, 262, 271, 272, 289, 320, 343, 361, 374, 409, 415, 420, 421, 437, 442, 447, 461, 464, 475, 499, 530, 547, 561, 575, 588, 590, 606, 606, 616, 712, 716, 738, 852, 878, 912, 964, 967, 987, 999, 1009, 1043, 1046, 1052, 1081, 1083, 1097, 1097, 1107, 1148, 3234, 3258, 3329, 3491, 3499, 3547]}, "(0, 0, ζ)": {"ζ = 0": [0, 0, 0, 30, 33, 103, 107, 135, 143, 145, 155, 156, 159, 161, 187, 204, 207, 218, 219, 221, 232, 233, 235, 238, 251, 272, 274, 312, 328, 355, 356, 388, 414, 416, 429, 432, 440, 441, 454, 457, 458, 492, 494, 502, 544, 548, 569, 590, 594, 606, 607, 622, 703, 715, 758, 850, 866, 926, 961, 968, 973, 995, 995, 1048, 1053, 1057, 1059, 1064, 1101, 1110, 1118, 1167, 3233, 3245, 3341, 3486, 3498, 3552], "ζ = 3/4*": [32, 33, 58, 59, 74, 89, 106, 136, 137, 150, 151, 151, 159, 161, 184, 206, 209, 211, 212, 224, 224, 225, 252, 254, 257, 271, 273, 294, 325, 350, 352, 380, 416, 418, 428, 430, 441, 442, 456, 457, 461, 491, 494, 503, 546, 550, 567, 586, 589, 607, 607, 621, 705, 717, 761, 850, 866, 925, 964, 969, 975, 995, 996, 1049, 1053, 1058, 1061, 1063, 1095, 1109, 1117, 1171, 3233, 3245, 3342, 3486, 3499, 3553], "ζ = 3/2": [39, 40, 78, 81, 82, 91, 122, 133, 134, 136, 136, 158, 160, 163, 179, 206, 206, 210, 213, 223, 224, 232, 256, 259, 260, 272, 273, 279, 322, 346, 347, 372, 418, 419, 427, 428, 443, 444, 455, 456, 464, 491, 495, 503, 548, 552, 565, 581, 584, 609, 610, 620, 706, 718, 763, 850, 865, 925, 966, 972, 977, 995, 996, 1048, 1053, 1058, 1063, 1063, 1090, 1107, 1115, 1175, 3233, 3245, 3343, 3486, 3499, 3554]}}, "density_of_states": {"bin_width_cm-1": 200, "percent_of_modes": [20, 21, 22, 8, 9, 13, 0, 0, 0, 0, 0, 0, 0, 0, 0, 0, 4, 4]}, "mean_frequency_cm-1": 721, "mean_frequency_by_element_cm-1": {"Pb": 52, "Fe": 252, "H": 1667, "P": 625, "S": 679, "O": 473}, "debye_temperature_of_the_mean_frequency_K": 1382, "widest_gap_cm-1": 2058, "branch_groups": [{"branches": 29, "range_cm-1": [0, 328], "kinetic_energy_percent": {"O": 59, "Fe": 23, "Pb": 10}}, {"branches": 3, "range_cm-1": [338, 395], "kinetic_energy_percent": {"O": 69, "Fe": 20}}, {"branches": 20, "range_cm-1": [407, 622], "kinetic_energy_percent": {"O": 81}}, {"branches": 3, "range_cm-1": [701, 763], "kinetic_energy_percent": {"H": 86, "O": 12}}, {"branches": 2, "range_cm-1": [850, 878], "kinetic_energy_percent": {"H": 93}}, {"branches": 1, "range_cm-1": [910, 926], "kinetic_energy_percent": {"H": 84, "O": 14}}, {"branches": 5, "range_cm-1": [959, 1014], "kinetic_energy_percent": {"O": 61, "H": 24, "P": 14}}, {"branches": 8, "range_cm-1": [1034, 1122], "kinetic_energy_percent": {"H": 57, "O": 26, "S": 11}}, {"branches": 1, "range_cm-1": [1131, 1175], "kinetic_energy_percent": {"O": 51, "S": 40}}, {"branches": 2, "range_cm-1": [3233, 3265], "kinetic_energy_percent": {"H": 94}}, {"branches": 1, "range_cm-1": [3325, 3343], "kinetic_energy_percent": {"H": 94}}, {"branches": 2, "range_cm-1": [3486, 3510], "kinetic_energy_percent": {"H": 94}}, {"branches": 1, "range_cm-1": [3543, 3554], "kinetic_energy_percent": {"H": 94}}], "zero_point_energy_meV_per_atom": 134.0, "vibrational_free_energy_meV_per_atom": {"50 K": 134, "100 K": 132, "200 K": 125, "298 K": 112, "600 K": 43, "1000 K": -95}, "vibrational_entropy_J_per_K_mol_atoms": {"50 K": 1.5, "100 K": 4.3, "200 K": 10.2, "298 K": 15.4, "600 K": 27.6, "1000 K": 38.3}, "isochoric_heat_capacity_J_per_K_mol_atoms": {"50 K": 2.4, "100 K": 6.0, "200 K": 11.3, "298 K": 14.8, "600 K": 19.8, "1000 K": 22.1}, "isochoric_specific_heat_at_298_K_J_per_g_K": 0.574, "mean_on_site_force_constant_N_per_m": {"Pb": 62, "Fe": 276, "H": 248, "P": 962, "S": 1198, "O": 356}, "rms_displacement_along_one_axis_at_298_K_Å": {"Pb": 0.158, "Fe": 0.079, "H": 0.147, "P": 0.077, "S": 0.075, "O": 0.098}, "rms_displacement_along_one_axis_at_0_K_Å": {"Pb": 0.045, "Fe": 0.041, "H": 0.128, "P": 0.042, "S": 0.041, "O": 0.06}, "rms_displacement_by_axis_at_298_K_Å": {"Pb": {"c": 0.101, "perpendicular to c": 0.18}, "Fe": {"c": 0.085, "perpendicular to c": 0.075}, "H": {"c": 0.166, "perpendicular to c": 0.137}, "P": {"c": 0.064, "perpendicular to c": 0.083}, "S": {"c": 0.066, "perpendicular to c": 0.08}, "O": {"c": 0.093, "perpendicular to c": 0.1}}}, "structure": {"cell": {"a": 7.317, "c": 16.776}, "sites": [["Pb", "3a", 0, 0, -0.0021], ["Fe", "9b", 0.164, 0.836, 0.8279], ["H", "9b", 0.1337, 0.8663, 0.556], ["H", "9b", 0.1978, 0.8022, 0.1083], ["P", "3a", 0, 0, 0.6843], ["S", "3a", 0, 0, 0.3091], ["O", "3a", 0, 0, 0.3967], ["O", "3a", 0, 0, 0.5937], ["O", "9b", 0.1144, 0.8856, 0.7172], ["O", "9b", 0.1264, 0.8736, 0.1303], ["O", "9b", 0.207, 0.793, 0.5357], ["O", "9b", 0.2229, 0.7771, 0.9461]], "relaxed_in": "r²SCAN+U (U = 2.5 eV on Fe)", "starting_structure": "a measured one from the Crystallography Open Database"}, "ground_state": {"method": "r²SCAN+U", "program": "dft", "energy_above_hull_meV_per_atom": 0, "magnetic_order": "antiferromagnetic"}, "notes_on_the_results": {"notes": ["The zone's boundary is listed only where a wave doubles the cell. The softest mode there has 95% of its kinetic energy on Pb, and moves the atoms mostly perpendicular to c. Pb moves furthest.", "The forces are those of its calculated antiferromagnetic order at 0 K.", "The remaining notes are on the crystal's structure and ground state.", "A non-collinear magnetic order, of which none was calculated, is likely to be lower.", "In its magnetic order, a distortion shifts atoms by up to 0.08 Å, which is averaged out in the structure that is given."]}, "run_times": {"this_property": ["r²SCAN+U single point, 703 runs (spin-polarised): from 29 s (52 atoms, 32 k-points) to 1.9 min (104 atoms, 16 k-points) on 16 vCPUs (AMD EPYC), summing to 14 h.", "PBEsol+U single point (52 atoms, 24 k-points, spin-polarised): 31 s on 16 vCPUs (AMD EPYC).", "PBEsol+U relaxation, 2 runs (52 atoms, spin-polarised): 49 s (24 k-points, 8 steps) and 91 s (90 k-points, 2 steps) on 16 vCPUs (AMD EPYC).", "PBEsol+U single point with band energies, 2 runs (52 atoms, 90 k-points, spin-polarised): 72 s (bands at 14 k-points) and 2.3 min (bands at 88 k-points) on 16 vCPUs (AMD EPYC).", "PBEsol+U DFPT permittivity and Born charges with their ground state (52 atoms, 32 k-points, further k-points of its own for the field's response, spin-polarised): 3.1 min on 16 vCPUs (AMD EPYC).", "phonopy, phonon spectrum and thermal properties from given force constants (26 atoms): 15 s on 4 vCPUs (AMD EPYC).", "phonopy, phonon density of states from given force constants (26 atoms): 7 s on 4 vCPUs (AMD EPYC).", "phonopy, phonon dispersion from given force constants (26 atoms): 2 s on 4 vCPUs (AMD EPYC).", "Together these used 220 vCPU-hours."]}}